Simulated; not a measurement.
{"formula": "MnCrF4", "space_group": "P2_1/c", "property": "dielectric response", "method": {"name": "r²SCAN+U (U = 1.7 eV on Mn and 1 eV on Cr) finite displacements for the vibrations and the Born charges, by forces and Berry phases, and HSE06 perturbation theory for the electronic permittivity, at 0 K, in its magnetic order", "program": "dft", "known_error": "In our tests of this method on magnetic insulators in which HSE06 gave a value, most of them with a U, the electronic permittivity was typically 5% from the measured one (12 crystals, whose mean errors reached 10%), and the static one typically 7% (15, many measured at room temperature, whose mean errors reached 21%)."}, "notes": ["Perturbation theory here doesn't take r²SCAN with spin, so the electronic permittivity is HSE06's, on the same structure.", "The indices and the reflectance, at normal incidence, hold well below the gap and above the vibrations, and the polarisability is by Clausius and Mossotti's relation. A single permittivity is a mean over directions, and the single index and the reflectance follow from the mean electronic permittivity. The principal indices are listed lowest first, and the birefringence is their spread.", "Tensors have x along a and y in the plane of a and b, and a Born tensor is that of the atom at its site's listed position, with a row for each direction of the field. An element's sites are numbered in the structure's order.", "The listed frequencies are harmonic, at Γ and transverse, with each degenerate set given once. Stability away from Γ wasn't calculated.", "The remaining notes are on the crystal's structure and ground state.", "In our tests on five chlorides and bromides, the gap in r²SCAN with a U was up to 1.5 eV too narrow. We have tested no fluoride, whose gap may be several eV too narrow.", "r²SCAN+U can choose the wrong magnetic order, or give one to a crystal that really has none."], "caution": "The crystal's structure or ground state is in some doubt; see the notes after the results.", "values": {"static_permittivity": 6.78, "electronic_permittivity": 2.34, "ionic_permittivity": 4.44, "refractive_index": 1.53, "principal_refractive_indices": [1.524, 1.525, 1.543], "birefringence": 0.019, "reflectance_below_the_gap": 0.044, "electronic_polarisability_Å3_per_formula_unit": 5.78, "static_permittivity_tensor": [[5.79, 0, -0.81], [0, 6.98, 0], [-0.81, 0, 7.57]], "electronic_permittivity_tensor": [[2.34, 0, 0.03], [0, 2.33, 0], [0.03, 0, 2.36]], "born_charges_e": [{"site": "Mn", "mean": 2.39, "tensor": [[2.48, 0.09, 0.16], [0.04, 2.31, -0.16], [0.12, -0.1, 2.4]]}, {"site": "Cr", "mean": 2.21, "tensor": [[2.3, 0.26, 0.08], [0.28, 2.22, -0.25], [0.15, -0.29, 2.12]]}, {"site": "F1", "mean": -1.15, "tensor": [[-1.18, 0.37, -0.13], [0.36, -1.07, -0.19], [-0.13, -0.17, -1.19]]}, {"site": "F2", "mean": -1.16, "tensor": [[-1.21, -0.51, 0.01], [-0.5, -1.2, 0.26], [0, 0.26, -1.07]]}], "infrared_active_frequencies_cm-1": [75, 83, 124, 134, 158, 162, 171, 181, 186, 210, 221, 255, 278, 316, 330, 338, 355, 398, 405, 508, 510], "permittivity_that_each_adds": [0.02, 0.12, 0.54, 0.65, 0.12, 0.11, 0.04, 0.42, 0.32, 0.01, 0.32, 0.0, 0.05, 0.46, 0.2, 0.25, 0.05, 0.35, 0.1, 0.15, 0.14], "other_optical_frequencies_cm-1": [48, 118, 155, 198, 222, 234, 260, 311, 358, 361, 482, 513], "highest_polar_longitudinal_frequency_cm-1": 589}, "structure": {"cell": {"a": 5.697, "b": 4.83, "c": 6.037, "beta": 109.39}, "sites": [["Mn", "2a", 0, 0, 0], ["Cr", "2d", 0.5, 0, 0.5], ["F", "4e", 0.1633, 0.186, 0.3437], ["F", "4e", 0.3364, 0.7068, 0.6189]], "relaxed_in": "r²SCAN+U (U = 1.7 eV on Mn and 1 eV on Cr)", "starting_structure": "a calculated one from the Alexandria database"}, "ground_state": {"method": "r²SCAN+U", "program": "dft", "energy_above_hull_meV_per_atom": 15, "magnetic_order": "antiferromagnetic"}, "notes_on_the_results": {"notes": ["Of the 4.44 that the ions add to the mean permittivity, 0.65 comes from the vibration at 134 cm⁻¹ (kinetic energy 50% Mn, 27% F and 23% Cr), 0.54 from that at 124 cm⁻¹ (52% Mn, 25% F and 22% Cr) and 0.46 from that at 316 cm⁻¹ (76% F, 13% Mn and 11% Cr). The lowest vibration that adds 0.1 or more is at 83 cm⁻¹ (45% F, 27% Mn and 27% Cr), and adds 0.12. The polar vibrations' mean frequency, weighted by what each adds and taken over inverse squares, is 177 cm⁻¹.", "The lowest optical vibration's kinetic energy is 100% F, and the highest one's 100% F.", "The structure's symmetry forbids piezoelectricity.", "For comparison, the crystal was relaxed again and calculated wholly in PBEsol, with a U of 2.8 eV on Cr and 3.9 eV on Mn. Its volume there is 0.6% larger. Its gap on the k-mesh is then 2.27 eV. That gives a mean electronic permittivity of 2.59 and a static one of 7.33, with the lowest vibration at 51 cm⁻¹. That relaxation, and any run in PBEsol with phonons or Berry phases, count in this record's times, but not in its values.", "The remaining notes are on the crystal's structure and ground state.", "The lowest calculated mixture of competing phases rests on the fitted energy of Cr, with which that metal's compounds are usually off by 0.1 eV for each of its atoms, and seldom by over 0.3. Alloys and other metal-rich compounds of Cr are left out in r²SCAN+U, and one of them might lower the mixture."]}, "run_times": {"this_property": ["r²SCAN+U finite-difference Γ-point phonons with their ground state (12 atoms, 100 k-points, spin-polarised): 10 min on 16 vCPUs (Intel Xeon).", "r²SCAN+U single point with Berry-phase polarisation, 19 runs (12 atoms, 150 k-points, spin-polarised): 9 to 39 s each on 16 vCPUs, summing to 7.2 min.", "HSE06 single point (12 atoms, 30 k-points, spin-polarised): 1.9 min on 16 vCPUs (Intel Xeon).", "HSE06 DFPT permittivity and Born charges with their ground state (12 atoms, 30 k-points, further k-points of its own for the field's response, spin-polarised): 11 min on 16 vCPUs (Intel Xeon).", "PBEsol+U single point, 4 runs (12 atoms, spin-polarised): from 9 s (36 k-points, light settings) to 13 s (60 k-points) on 4 vCPUs (AMD EPYC), summing to 42 s.", "PBEsol+U single point (12 atoms, 240 k-points, spin-polarised): 16 s on 16 vCPUs (AMD EPYC).", "PBEsol+U search for the lowest filling of the orbitals, 2 runs (12 atoms, 3×3×3 k-mesh, spin-polarised, light settings): 9 to 10 s each on 4 vCPUs (AMD EPYC).", "PBEsol+U relaxation (12 atoms, 60 k-points, spin-polarised, 6 steps): 13 s on 16 vCPUs (AMD EPYC).", "PBEsol+U single point with band energies, 2 runs (12 atoms, 240 k-points, spin-polarised): 13 s (bands at 16 k-points) and 23 s (bands at 206 k-points) on 16 vCPUs (AMD EPYC).", "PBEsol+U DFPT Γ-point phonons, permittivity and Born charges with their ground state (12 atoms, 100 k-points, further k-points of its own for the field's response, spin-polarised): 5.1 min on 16 vCPUs (AMD EPYC).", "Together these used 9.7 vCPU-hours."]}}